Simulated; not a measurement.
{"formula": "C6H14N4S2", "space_group": "P-1", "property": "effective masses", "method": {"name": "r²SCAN+rVV10 without spin–orbit coupling or phonons, as the bare bands' conductivity masses, averaged over each edge's carriers at 300 K", "program": "The DFT code and BoltzTraP2 26.3.1"}, "notes": ["A carrier's mass is the harmonic mean over directions.", "The distance to the next band is the least at one k-point, among the states within 0.1 eV of the edge.", "A density-of-states mass gives the effective density of states at 300 K, and can lie under the conductivity mass where a band isn't parabolic.", "Values are capped at 50 mₑ. A heavier mass is only rough, and the interpolation's noise can make it far too light.", "Coordinates of k are in the reciprocal axes of the conventional cell.", "The remaining notes are on the crystal's structure and ground state.", "In a crystal of molecules, the gap in r²SCAN+rVV10 was typically 35 to 45% narrower than by G₀W₀ in our tests."], "structure": {"cell": {"a": 6.645, "b": 9.054, "c": 9.548, "alpha": 68.32, "beta": 81.65, "gamma": 76.28}, "sites": [["C", "2i", 0.1298, 0.2677, 0.3268], ["C", "2i", 0.1684, 0.2651, 0.1676], ["C", "2i", 0.2071, 0.6731, 0.2203], ["C", "2i", 0.2187, 0.1008, 0.0044], ["C", "2i", 0.2256, 0.5555, 0.697], ["C", "2i", 0.3342, 0.0401, 0.6673], ["H", "2i", 0.0107, 0.0806, 0.1969], ["H", "2i", 0.0596, 0.3581, 0.0896], ["H", "2i", 0.0976, 0.7206, 0.5024], ["H", "2i", 0.1044, 0.187, 0.9277], ["H", "2i", 0.1547, 0.8061, 0.6202], ["H", "2i", 0.1595, 0.4575, 0.6943], ["H", "2i", 0.1877, 0.3685, 0.3316], ["H", "2i", 0.2131, 0.1558, 0.4057], ["H", "2i", 0.2268, 0.9783, 0.0069], ["H", "2i", 0.2395, 0.5456, 0.8124], ["H", "2i", 0.2618, 0.0148, 0.2323], ["H", "2i", 0.3244, 0.2866, 0.1258], ["H", "2i", 0.3699, 0.1342, 0.969], ["H", "2i", 0.3791, 0.5515, 0.6385], ["N", "2i", 0.0922, 0.7129, 0.6157], ["N", "2i", 0.1255, 0.6946, 0.3311], ["N", "2i", 0.1585, 0.1061, 0.1586], ["N", "2i", 0.2219, 0.9507, 0.6853], ["S", "2i", 0.3136, 0.6432, 0.0656], ["S", "2i", 0.4857, 0.1658, 0.6419]], "relaxed_in": "r²SCAN+rVV10", "starting_structure": "a measured one from the Crystallography Open Database"}, "values": {"electron_mass_mₑ": 8.3, "electron_masses_by_direction_mₑ": {"at 6° from [101]": 4.8, "at 19° from [1−10]": 11, "at 12° from [11−1]": 17}, "electron_density_of_states_mass_mₑ": 8.6, "effective_density_of_conduction_states_at_300_K_per_cm3": 6.3e+20, "conduction_bottom_at": "Γ", "distance_to_the_next_conduction_band_eV": 0.0, "hole_mass_mₑ": "over 50", "hole_masses_by_direction_mₑ": {"at 12° from a": "over 50", "at 7° from [1−1−1]": "over 50", "at 2° from [01−1]": "over 50"}, "hole_density_of_states_mass_mₑ": 19, "effective_density_of_valence_states_at_300_K_per_cm3": 2.1e+21, "valence_top_at": "near k = (0.39, 0.4, 0.23)", "distance_to_the_next_valence_band_eV": 0.03}, "ground_state": {"method": "r²SCAN+rVV10", "program": "dft", "energy_above_hull_meV_per_atom": 154, "magnetic_order": "none"}, "notes_on_the_results": {"notes": ["Holes, whose edge lies at a point near k = (0.39, 0.4, 0.23): 50 mₑ at 12° from a, 72 at 7° from [1−1−1] and 160 at 2° from [01−1], with a harmonic mean of 75. Their density-of-states mass, with all bands and valleys, is 19.4 mₑ. At the edge's own wavevector, the next band lies 0.18 eV lower. Among the states within 0.1 eV of the edge, that vertical distance falls to about 0.03 eV."], "on_the_method": {"known_error": "We have no test on crystals of molecules or on bands as narrow as its electrons' and holes', whose masses depend strongly on the functional, and whose real carriers often hop as small polarons."}}, "run_times": {"this_property": ["r²SCAN+rVV10 single point with band energies, 6 runs (52 atoms, 24 k-points): from 9 s (bands at 1 k-point) to 41 s (bands at 320 k-points) on 16 vCPUs (AMD EPYC), summing to 2.4 min.", "BoltzTraP2, band interpolation and Boltzmann transport (52 atoms, 9 bands, 599 irreducible k-points): 5 s on 4 vCPUs (Intel Xeon).", "Together these used 39 vCPU-minutes."]}}